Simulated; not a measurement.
{"formula": "Ru2CrSi", "space_group": "Fm-3m", "property": "magnetocrystalline anisotropy and orbital moments", "method": {"name": "r²SCAN with spin–orbit coupling, in the projected form, by second variation", "program": "dft", "known_error": "Our tests hardly cover such a crystal, and so don't give its error. r²SCAN has no unique form for spins that can tilt. On 60 random magnets with small cells, in the DFT code but with older PAW data and coarser k-meshes, the spin–orbit part in its multicollinear form, which we trust less, differed from the projected form's by a median of 21%, and had the other sign for 6. In the projected form, second variation came within 10% of self-consistent runs for 56 of the 58 of those that had both."}, "notes": ["These values belong to the calculated collinear order, which may well not be the real one, and another order would have others.", "The anisotropy is for 0 K, and includes the dipolar energy. We haven't tested the orbital moments against measurements.", "The remaining notes are on the crystal's structure and ground state.", "In an intermetallic compound, boride, carbide or silicide of a transition metal, the gap in r²SCAN can be too wide as well as too narrow.", "r²SCAN can choose the wrong magnetic order, or give one to a crystal that really has none."], "caution": "Some of these results are doubtful; see the notes after them.", "values": {"anisotropy_constant_MJ_per_m3": 0.049, "anisotropy_energy_meV_per_magnetic_atom": 0.015, "easy_axis": "c", "direction_is_clear_of_the_known_error": false, "orbital_moments_μB": {"spins along c": {"Cr": -0.006}, "spins along a": {"Cr": -0.006}}}, "structure": {"cell": {"a": 5.879}, "sites": [["Ru", "8c", 0.25, 0.25, 0.25], ["Cr", "4a", 0, 0, 0], ["Si", "4b", 0.5, 0.5, 0.5]], "relaxed_in": "r²SCAN", "starting_structure": "a calculated one from the Materials Project"}, "ground_state": {"method": "r²SCAN", "program": "dft", "energy_above_hull_meV_per_atom": 0, "magnetic_order": "antiferromagnetic"}, "notes_on_the_results": {"notes": ["In the calculated order, spins are opposed in 2/3 of the Cr–Cr pairs at 4.16 Å and in 1/3 at 5.88 Å. The real crystal's pattern can be another.", "These values may be far off, even in sign, since it is an insulator whose Cr has 2 of one spin's d orbitals, and none of the other's, over 80% full.", "Spin–orbit coupling is added to the collinear state by second variation. In r²SCAN the spin moments within atomic spheres are Cr ±2.22 μB. Without spin–orbit coupling, and on a rough k-mesh, the gap is about 0.3 eV.", "The easy axis comes out as c. Spins at right angles to it, along a, cost 0.0154 meV per magnetic atom more, so K = 0.049 MJ/m³, to within about 0.002 from the k-points and their smearing. K is less than semilocal functionals usually miss by in an insulator, so which direction is easier isn't settled. The order has less symmetry than the crystal, and this is for the domain whose spins are reversed by the shortest step along c and kept by that along a.", "In meV per magnetic atom, the energy along a less that along c is made of +0.0089 from spin–orbit coupling in second variation and +0.0065 from the dipolar fields between the atoms (without a sample's shape). Half the change in each element's spin–orbit energy is Ru +0.0153, Cr −0.0076, Si −0.0002. That splits what two elements cause together equally between them, and would add up to the first part if second order were exact.", "Orbital moments are means over a site's atoms, projected on orthogonalised (Löwdin) atomic orbitals, in second variation, and positive where parallel to the atom's spin.", "The dipolar part is summed over the spin density of the run without spin–orbit coupling. It leaves out each atom's field on itself, taking an atom to be all the points that lie nearest to it.", "In its projected form, r²SCAN sees the spin density only along the direction that is being tested, so a tilt of the spins away from that direction has no exchange field.", "The finest k-mesh has 600 points, with a smearing of 0.05 eV. The directions are compared by their free energies at that smearing. The PAW data and the cutoff, of 528 eV, are the defaults of the DFT code."]}, "run_times": {"this_property": ["r²SCAN single point (16 atoms, 75 k-points, spin-polarised): 20 s on 4 vCPUs (Intel Xeon).", "NumPy and SciPy, dipolar sum over the spin density: 12 s on 4 vCPUs (Intel Xeon).", "r²SCAN single point with force-theorem magnetic anisotropy, continued from the converged state (16 atoms, 75 k-points, 600-point k-mesh for the non-self-consistent bands, spin-polarised): 3.2 min on 4 vCPUs (Intel Xeon).", "Together these used 15 vCPU-minutes."]}}